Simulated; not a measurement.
{"formula": "C13H14Cl2CoN2", "space_group": "P2_1/m", "property": "magnetic ground state among collinear orders", "method": {"name": "r²SCAN+rVV10", "program": "dft", "known_error": "On insulators without a U in our tests, it told rightly whether a magnet has a net moment or is an antiferromagnet in 124 of 135, missed measured ordered moments by 0.4 μB on average, and gave an order to 9 of 22 that really have none. Its competing phases and elements may have used any of our builds. Put on one zero, their energies agreed within 0.13 meV per atom in nine of ten, but about one magnetic run in fifty ended in another state."}, "notes": ["The moments are spins alone, and a site's is that within a sphere whose radius is about 0.4 of its atom's shortest bond.", "A label such as Cl1 counts that element's sites, in the structure's order.", "Without a U, the gap in r²SCAN+rVV10 of a compound with moments on an open d shell can be several times too narrow."], "caution": "Some of these results are doubtful; see the notes after them.", "structure": {"cell": {"a": 5.021, "b": 12.782, "c": 10.266, "beta": 92.75}, "sites": [["N", "4f", 0.2558, 0.1187, 0.239], ["H", "2e", 0.0253, 0.25, 0.8379], ["H", "2e", 0.888, 0.25, 0.6767], ["H", "4f", 0.0279, 0.1475, 0.0698], ["H", "4f", 0.1821, 0.5807, 0.4476], ["H", "4f", 0.2706, 0.0043, 0.9049], ["H", "4f", 0.2903, 0.155, 0.6038], ["H", "4f", 0.4168, 0.1487, 0.7678], ["H", "4f", 0.4607, 0.0778, 0.4095], ["Co", "2e", 0.4689, 0.25, 0.2192], ["C", "2e", 0.076, 0.25, 0.7354], ["C", "4f", 0.056, 0.0954, 0.1525], ["C", "4f", 0.0695, 0.0556, 0.7253], ["C", "4f", 0.1099, 0.5101, 0.8327], ["C", "4f", 0.1415, 0.5312, 0.3631], ["C", "4f", 0.2342, 0.1512, 0.7056], ["C", "4f", 0.2967, 0.0557, 0.3427], ["Cl", "2e", 0.5558, 0.25, 0.0077], ["Cl", "2e", 0.763, 0.25, 0.3909]], "relaxed_in": "r²SCAN+rVV10", "starting_structure": "a measured one from the Crystallography Open Database"}, "values": {"magnetic_order": "antiferromagnetic", "kind_of_order_is_decided_in_this_method": false, "net_moment_μB_per_formula_unit": 0.0, "site_moments_μB": {"N": [0.03, -0.03], "Co": [2.4, -2.4], "Cl1": [0.07, -0.07], "Cl2": [0.06, -0.06]}, "list_of_orders": [{"order": "the ground state's order (spins opposed in none of the Co–Co pairs at 5.02 Å, all at 7.83 Å and all at 8.60 Å)", "energy_meV_per_magnetic_atom": -0.1}, {"order": "spins opposed in none of the Co–Co pairs at 5.02 Å, none at 7.83 Å and all at 8.60 Å", "energy_meV_per_magnetic_atom": -0.1}, {"order": "spins opposed in none of the Co–Co pairs at 5.02 Å, half at 7.83 Å and half at 8.60 Å", "energy_meV_per_magnetic_atom": -0.1}, {"order": "spins opposed in all of the Co–Co pairs at 5.02 Å, all at 7.83 Å and all at 8.60 Å", "energy_meV_per_magnetic_atom": -0.1}, {"order": "parallel spins", "energy_meV_per_magnetic_atom": 0}]}, "ground_state": {"method": "r²SCAN+rVV10", "program": "dft", "energy_above_hull_meV_per_atom": 167}, "notes_on_the_results": {"notes": ["By their coarse meshes of k-points, the list's energies can be several meV off.", "The lowest orders that were compared lie within 1 meV per magnetic atom of each other, so in this method the crystal would order only below about 10 K, if at all, unless other pairs of spins couple more strongly.", "Its volume ends 7% smaller than in the measured structure from which it began. The calculation leaves out thermal and zero-point expansion.", "The magnetic order is undecided, since the lowest states are too close to rank with confidence. One of them has a net moment of 3.0 μB per formula unit, and the values are for another. Spins are parallel out to 5.02 Å, and opposed in all of the Co–Co pairs at 7.83 Å and in all at 8.60 Å. The spins form alternating (010) layers, 6.4 Å apart.", "This is the lowest state found from 11 collinear starts. The list's distances and energies, per Co, are from rougher runs with fewer k-points, on the structure relaxed from parallel spins. With the full k-points, and relaxed only where that promised a gain, this state lies 0.1 meV per Co below parallel spins. Relaxing this order promised next to no gain, so its structure is the one to which the parallel start relaxed. In the rougher runs, an opposed order at 0.0 meV per Co has a gap in r²SCAN+rVV10 that is 0.09 eV wider than parallel spins'. The list leaves out further states, from 0.0 up."]}}